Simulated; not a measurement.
{"material": "amorphous Fe₅₈B₂₁Co₁₆Zr₅", "nominal_atomic_percent": {"B": 21.0, "Co": 16.0, "Fe": 58.0, "Zr": 5.0}, "how_its_cells_were_made": "The learned potential PET-OMat-S 1.0 cooled 4 melts of about 100 atoms (starting temperature 2700 to 2900 K) at 73 to 81 K/ps, with its pressure corrected to DFT's, to 45% of their starting temperature, and then to 300 K in a few ps. VASP, in r²SCAN at one k-point, with collinear spin from a ferromagnetic start, then relaxed each glass's atoms and volume at 0 K. So fast a quench leaves more disorder than a real glass has, and the composition may really crystallise or unmix.", "cell": "Number 1 of 4. One cell's values scatter about the glass's.", "atoms_in_the_cell": {"B": 20, "Co": 16, "Fe": 57, "Zr": 5}, "structure": {"method": "A learned potential's quench, relaxed in r²SCAN by VASP.", "cubic_cell_side_angstrom": 10.232, "positions_angstrom": {"B": [[4.54, 3.83, 0.74], [9.01, 6.09, 0.92], [2.36, 4.43, 8.71], [0.38, 4.19, 2.96], [0.91, 6.02, 6.43], [3.41, 3.22, 4.2], [3.01, 1.48, 0.13], [5.07, 6.51, 6.01], [6.91, 1.85, 3.56], [1.25, 8.32, 0.95], [6.03, 6.34, 8.89], [5.64, 3.82, 7.01], [1.24, 4.01, 1.4], [7.18, 9.22, 8.32], [1.45, 9.8, 7.25], [5.36, 9.12, 3.1], [4.14, 1.84, 5.02], [1.97, 7.04, 0.01], [3.54, 0.04, 5.12], [6.54, 0.11, 5.85]], "Co": [[9.87, 0.06, 6.37], [0.5, 2.08, 2.09], [3.96, 7.41, 9.43], [5.42, 0.46, 4.19], [3.62, 3.05, 9.24], [9.35, 7.55, 2.31], [6.96, 3.94, 3.42], [9.51, 2.5, 6.16], [5.28, 7.36, 2.43], [1.4, 2.96, 4.39], [3.02, 7.01, 1.92], [7.82, 2.0, 1.76], [7.49, 2.69, 9.66], [0.14, 4.71, 5.1], [9.18, 9.51, 8.82], [6.66, 5.65, 7.02]], "Fe": [[0.8, 6.07, 1.67], [9.53, 3.26, 8.67], [1.34, 9.4, 2.66], [5.13, 9.77, 8.85], [7.37, 8.31, 3.41], [7.18, 0.41, 9.9], [9.97, 7.47, 9.83], [8.11, 7.28, 8.11], [8.89, 6.76, 5.49], [8.1, 0.57, 4.64], [8.99, 5.45, 3.29], [5.72, 7.87, 7.56], [3.96, 6.56, 4.26], [5.22, 5.89, 0.48], [5.68, 4.18, 9.09], [4.73, 4.89, 2.65], [0.43, 5.12, 9.77], [5.04, 4.41, 5.1], [6.53, 6.23, 4.42], [9.43, 5.33, 7.46], [2.72, 5.12, 5.76], [1.66, 8.79, 9.03], [1.34, 2.79, 9.93], [6.53, 3.86, 1.14], [9.41, 1.45, 10.16], [3.79, 2.98, 6.84], [1.78, 6.31, 8.25], [1.24, 3.79, 7.19], [4.18, 5.49, 7.77], [0.19, 7.99, 7.04], [5.18, 1.77, 0.41], [9.55, 8.86, 4.4], [2.14, 1.32, 6.14], [7.19, 5.93, 1.97], [7.99, 4.42, 5.42], [5.65, 1.9, 8.15], [0.56, 1.24, 8.15], [9.25, 3.89, 1.17], [2.4, 4.78, 3.11], [2.87, 5.09, 0.36], [7.59, 3.45, 7.49], [6.39, 0.2, 1.96], [7.89, 5.27, 9.58], [4.76, 0.4, 6.65], [2.77, 1.11, 3.47], [1.57, 9.48, 5.16], [6.37, 2.28, 5.6], [7.87, 0.93, 7.46], [5.05, 2.46, 2.83], [7.87, 8.86, 6.31], [9.02, 2.82, 3.74], [2.99, 0.66, 8.52], [3.45, 8.83, 3.72], [5.58, 8.47, 5.17], [0.27, 0.92, 4.17], [2.97, 2.8, 1.67], [1.3, 0.34, 0.44]], "Zr": [[7.03, 8.0, 0.31], [1.24, 7.0, 4.17], [9.15, 9.95, 1.8], [3.79, 9.52, 1.01], [3.19, 8.07, 6.7]]}}, "density": {"method": "The volume that VASP's r²SCAN gave after the learned potential's quench.", "known_error": "Against 31 measured amorphous metals it was 3% high on average, and its root-mean-square error in a change was 9%.", "g_per_cm3": 7.44}}